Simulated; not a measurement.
{"formula": "AgSn3Te4", "space_group": "P2/c", "property": "orbital make-up of the electronic states", "method": {"name": "r²SCAN+rVV10, with Löwdin's projections of the states", "program": "our DFT code", "known_error": "In our tests on 61 crystals, our DFT code and VASP agreed within 0.05 eV on a centre and 1 point on a share nine times in ten, but another choice of orbitals often changes a share by 10 to 60% of itself, and typically moves a centre by 0.1 eV, or by 0.3 for an early metal's d and 0.7 for a metal's p."}, "notes": ["Our DFT code projects the states on free atoms' orbitals, made orthogonal by Löwdin's method, and our own script averages over energy, so counts and shares are approximate.", "A shell's centre is the mean energy of the middle 80% of its filled states, over all its element's atoms, and its marks are the means around their 10% and 90% points. Its count includes its share of the bonds, so a formally empty shell has one too.", "Energies are from the Fermi level, and states are counted down to −12 eV, or −17 for Sn 5s, Sn 5p, Te 5s and Te 5p. A shell may have gaps between its marks, so its centre is a mean and needn't be a level. Weight in a distant band can pull a mark far out, and the centre too.", "Densities of states are of both spins, and are converged to about 5%, except beside narrow peaks and in dips. Those at the Fermi level are averaged over about 0.1 eV, so beside a steep edge they take in its tail.", "The rest of the states lies in shells that aren't named, such as most elements' outer s, or in no orbital, as between the atoms. Most metals' empty p shells aren't projected on, so their neighbours' counts and shares take in part of that weight.", "These states are calculated without spin–orbit coupling, which would split Sn 5p and Te 5p."], "values": {"filled_shells": {"Ag 4d": {"electrons_per_atom": 9.9, "centre_eV": -4.21, "lower_mark_eV": -4.8, "upper_mark_eV": -3.0}, "Sn 5s": {"electrons_per_atom": 1.8, "centre_eV": -6.4, "lower_mark_eV": -9.8, "upper_mark_eV": -1.1}, "Sn 5p": {"electrons_per_atom": 2.0, "centre_eV": null, "lower_mark_eV": null, "upper_mark_eV": -1.1}, "Te 5s": {"electrons_per_atom": 1.8, "centre_eV": -11.41, "lower_mark_eV": -12.4, "upper_mark_eV": -7.1}, "Te 5p": {"electrons_per_atom": 4.3, "centre_eV": -2.94, "lower_mark_eV": -6.2, "upper_mark_eV": -0.8}}, "states_at_the_fermi_level_per_eV_per_atom": 0.43, "mean_states_per_eV_per_atom_in_ranges_from_the_fermi_level": {"−1.5 to 0 eV": 0.48, "−0.3 to 0 eV": 0.43, "0 to 0.3 eV": 0.37, "0 to 1.5 eV": 0.27}, "shares_at_the_fermi_level_percent": {"Te 5p": 58, "Sn 5s": 20, "Sn 5p": 12, "Ag 4d": 4, "Te 5s": 2, "the rest": 4}, "states_at_the_fermi_level_per_eV_per_atom_of_its_element": {"Ag 4d": 0.13, "Sn 5s": 0.23, "Sn 5p": 0.14, "Te 5s": 0.015, "Te 5p": 0.5}}, "structure": {"cell": {"a": 7.548, "b": 8.741, "c": 7.572, "beta": 109.79}, "sites": [["Ag", "2e", 0, 0.1244, 0.25], ["Sn", "2e", 0, 0.6276, 0.25], ["Sn", "2f", 0.5, 0.3717, 0.25], ["Sn", "2f", 0.5, 0.8778, 0.25], ["Te", "4g", 0.2407, 0.1204, 0.9997], ["Te", "4g", 0.2441, 0.3686, 0.4947]], "relaxed_in": "r²SCAN+rVV10", "starting_structure": "a calculated one from the Alexandria database"}, "ground_state": {"method": "r²SCAN+rVV10", "program": "our DFT code", "energy_above_hull_meV_per_atom": 18, "magnetic_order": "none"}, "notes_on_the_results": {"notes": ["Part of Sn 5p lies far down, among the s bands, which pull its lower mark down to −11.3 eV, and can pull its centre too, which comes out at −4.04 eV, so neither is given as a value.", "Within 1.5 eV of the Fermi level the density of states, per eV and atom and averaged over about 0.1 eV, is highest (0.66) at the lower end of that range. Within 1.5 eV of the Fermi level it is lowest (0.002) at +0.65 eV."]}, "run_times": {"this_property": ["Our DFT code, r²SCAN+rVV10 single point with density of states (16 atoms, 100 k-points, 720-point k-mesh for the density of states): 2.8 min on 16 vCPUs (Intel Xeon)."]}}